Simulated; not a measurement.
{"formula": "LiPb2US5", "space_group": "Cmc2_1", "property": "band gap", "method": {"name": "HSE06, without phonons or spin–orbit coupling", "program": "dft", "known_error": "We have no test on such magnets, and in our tests on four magnetic dioxides of actinides HSE06 missed the measured gap by 0.3 eV on average."}, "notes": ["Whether the gap is direct is judged in the zone of the magnetic cell, which is twice as large as the crystal's primitive cell and folds its bands.", "Spin–orbit coupling, which is left out, splits a partly filled f shell, and may change this gap markedly.", "The remaining notes are on the crystal's structure and ground state.", "A partly filled 5f shell has several states in r²SCAN, and a calculation can end in one that is up to 0.1 eV per atom above the lowest, with another gap and another ranking of the magnetic orders.", "The ground state's moments on uranium are the spins alone, without the orbital moments that spin–orbit coupling brings. The real moments on uranium, and their order, may be quite different, or they may vanish.", "r²SCAN puts the filled 5f levels of uranium too high and the empty ones too low, so the real gap may be much wider than r²SCAN's.", "r²SCAN+rVV10 can choose the wrong magnetic order, or give one to a crystal that really has none."], "caution": "The crystal's structure or ground state is in some doubt; see the notes after the results.", "values": {"band_gap_eV": 1.6, "gap_type": "indirect", "least_direct_gap_eV": 1.65, "band_gap_with_spin_orbit_eV": null}, "structure": {"cell": {"a": 4.018, "b": 17.059, "c": 12.641}, "sites": [["Li", "4a", 0, 0.0581, 0], ["Pb", "4a", 0, 0.3911, 0.157], ["Pb", "4a", 0, 0.4099, 0.7962], ["U", "4a", 0, 0.2835, 0.4283], ["S", "4a", 0, 0.0026, 0.1715], ["S", "4a", 0, 0.1323, 0.4537], ["S", "4a", 0, 0.2005, 0.06], ["S", "4a", 0, 0.2317, 0.7912], ["S", "4a", 0, 0.4317, 0.3938]], "relaxed_in": "r²SCAN+rVV10", "starting_structure": "a calculated one from the Alexandria database"}, "ground_state": {"method": "r²SCAN+rVV10", "program": "dft", "energy_above_hull_meV_per_atom": 32, "band_gap_eV": 0.85, "band_gap_with_spin_orbit_eV": 0.73, "magnetic_order": "antiferromagnetic"}, "notes_on_the_results": {"notes": ["HSE06 with spin–orbit coupling isn't set up here for magnets. The change that the coupling makes in r²SCAN+rVV10 would leave a gap of 1.48 eV, but what it does to this partly filled shell there needn't hold in HSE06.", "The remaining notes are on the crystal's structure and ground state.", "The ground state's band edges weren't searched for again with spin–orbit coupling, so its gap with that may be too wide."]}, "run_times": {"this_property": ["HSE06 single point with band energies, 2 runs (36 atoms, 8 k-points, bands at 5 k-points, spin-polarised): 17 to 21 min each on 32 vCPUs (Intel Xeon).", "PBEsol+U single point, 2 runs (36 atoms, 4 k-points, spin-polarised): 52 s to 2.0 min each on 4 vCPUs (Intel Xeon).", "PBEsol+U single point (36 atoms, 4 k-points, spin-polarised): 51 s on 16 vCPUs (Intel Xeon).", "PBEsol+U search for the lowest filling of the orbitals (36 atoms, 4 k-points, spin-polarised, light settings): 6.2 min on 4 vCPUs (Intel Xeon).", "Together these used 21 vCPU-hours."]}}